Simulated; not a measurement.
{"formula": "RbSiH3", "space_group": "P2_1/m", "property": "orbital make-up of the electronic states", "method": {"name": "r²SCAN, with Löwdin's projections of the states", "program": "our DFT code", "known_error": "In our tests on 61 crystals, our DFT code and VASP agreed within 0.05 eV on a centre and 1 point on a share nine times in ten, but another choice of orbitals often changes a share by 10 to 60% of itself, and typically moves a centre by 0.1 eV, or by 0.3 for an early metal's d and 0.7 for a metal's p."}, "notes": ["Our DFT code projects the states on free atoms' orbitals, made orthogonal by Löwdin's method, and our own script averages over energy, so counts and shares are approximate.", "A shell's centre is the mean energy of the middle 80% of its filled states, over all its element's atoms, and its marks are the means around their 10% and 90% points. Its count includes its share of the bonds, so a formally empty shell has one too.", "Energies are from the valence-band top, and states are counted down to −12 eV, or −17 for Rb 4p and Si 3p. A shell may have gaps between its marks, so its centre is a mean and needn't be a level. Weight in a distant band can pull a mark far out, and the centre too.", "The shares of the highest filled and the lowest empty state are means over any states that are degenerate with them. Those within 0.3 eV can differ, since a flatter band nearby can outweigh that state.", "The rest of the states lies in shells that aren't named, such as most elements' outer s, or in no orbital, as between the atoms. Most metals' empty p shells aren't projected on, so their neighbours' counts and shares take in part of that weight.", "These states are calculated without spin–orbit coupling, which would split Rb 4p.", "The remaining notes are on the crystal's structure and ground state.", "The gap in r²SCAN is typically 20 to 30% too narrow, by our tests."], "values": {"filled_shells": {"Rb 4p": {"electrons_per_atom": 6.0, "centre_eV": -11.31, "lower_mark_eV": -11.4, "upper_mark_eV": -11.1}, "Si 3p": {"electrons_per_atom": 2.9, "centre_eV": -2.63, "lower_mark_eV": -4.6, "upper_mark_eV": -0.5}, "H 1s": {"electrons_per_atom": 1.2, "centre_eV": -4.81, "lower_mark_eV": -8.7, "upper_mark_eV": -2.9}}, "shares_within_0.3_eV_of_the_valence_band_top_percent": {"Si 3p": 62, "H 1s": 8, "the rest": 30}, "shares_within_0.3_eV_of_the_conduction_band_bottom_percent": {"Si 3p": 51, "H 1s": 23, "the rest": 27}, "shares_of_the_highest_filled_state_percent": {"Si 3p": 64, "H 1s": 8, "the rest": 28}, "shares_of_the_lowest_empty_state_percent": {"Si 3p": 54, "H 1s": 21, "the rest": 25}}, "structure": {"cell": {"a": 4.946, "b": 5.512, "c": 7.106, "beta": 109.05}, "sites": [["Rb", "2e", 0.1119, 0.25, 0.2481], ["Si", "2e", 0.4293, 0.25, 0.8165], ["H", "2e", 0.131, 0.25, 0.838], ["H", "4f", 0.3535, 0.0463, 0.6589]], "relaxed_in": "r²SCAN", "starting_structure": "a calculated one from the Open Quantum Materials Database"}, "ground_state": {"method": "r²SCAN", "program": "our DFT code", "energy_above_hull_meV_per_atom": 42, "magnetic_order": "none"}, "notes_on_the_results": {"notes": ["The highest energy at which Rb 4p holds most of the states is −11.18 eV, and the next band begins 2.05 eV above that."]}, "run_times": {"this_property": ["Our DFT code, r²SCAN single point with density of states (10 atoms, 120 k-points, 1,080-point k-mesh for the density of states): 13 s on 16 vCPUs (AMD EPYC)."]}}